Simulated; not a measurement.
{"formula": "NiAl", "space_group": "Pm-3m", "property": "relaxed structure and ground state", "method": {"name": "optB86b-vdW", "program": "VASP 6.6.1", "in_general": "The crystal is relaxed with density functional theory in VASP, a plane-wave PAW code, using optB86b-vdW, a nonlocal van der Waals functional, with spin. DFT starts from a learned potential's guess (PET-MAD or PET-OMat) where that lies near the starting structure, and from the starting structure too where the guess goes far. A few collinear magnetic orders are tried wherever a moment survives, and the relaxation keeps the starting symmetry unless such an order lowers it. All this is at 0 K, for perfectly ordered crystals, without zero-point energy, spin–orbit coupling or a Hubbard U. VASP gives the energies, forces and stresses, and our own optimiser moves the atoms and the cell, with the stress corrected for the finite cutoff."}, "structure": {"cell": {"a": 2.877}, "sites": [["Ni", "1a", 0, 0, 0], ["Al", "1b", 0.5, 0.5, 0.5]], "relaxed_in": "optB86b-vdW", "starting_structure": "a measured one from the Crystallography Open Database", "before_relaxation": {"space_group": "Pm-3m", "cell": {"a": 2.881}, "sites": [["Ni", "1a", 0, 0, 0], ["Al", "1b", 0.5, 0.5, 0.5]]}}, "values": {"volume_Å3_per_atom": 11.91, "density_g_per_cm3": 5.97, "formation_energy_eV_per_atom": -0.661, "band_gap_eV": 0.0, "magnetic_order": "none"}, "measured": ["Measured at an unlisted temperature: a = 2.881 Å (Wyckoff, Crystal Structures, volume 1, 1963; COD 9008802). The relaxed volume is 0.4% smaller."], "notes_on_the_results": {"notes": ["Relaxed NiAl: space group Pm-3m, 2 atoms in the primitive cell, 11.91 Å³ per atom, 5.97 g/cm³", "Neighbours: Ni has 8 Al at 2.49 Å and 6 Ni at 2.88 Å. Al has 8 Ni at 2.49 Å and 6 Al at 2.88 Å.", "Formation energy: −0.661 eV per atom, from ferromagnetic fcc Ni (space group Fm-3m) and fcc Al (space group Fm-3m).", "Magnetism: no moments. No lower state came from starting with parallel spins.", "Band gap (optB86b-vdW): none, so it is a metal. The density of states at the Fermi level, averaged over about 0.1 eV, is 0.40 per eV per atom."]}, "run_times": {"this_calculation": ["VASP, optB86b-vdW single point, 4 runs (2 atoms, light settings): from 12 s (13×13×13 k-mesh) to 25 s (13×13×13 k-mesh, spin-polarised) on 16 vCPUs, summing to 71 s.", "The learned potential PET-OMat, finite-difference Hessian to precondition DFT's relaxation, 2 runs (2 atoms): 8 to 9 s each on 4 vCPUs (Intel Xeon).", "VASP, optB86b-vdW relaxation, 2 runs (2 atoms, 3 steps): 39 s (2,048 k-points) and 53 s (4,394 k-points) on 16 vCPUs.", "VASP, optB86b-vdW single point with band energies (2 atoms, 2,048 k-points, bands at 176 k-points): 20 s on 16 vCPUs (AMD EPYC).", "Together these used 50 vCPU-minutes."]}}